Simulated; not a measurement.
{"formula": "Ti2RhN", "space_group": "R-3m", "property": "relaxed structure and formation energy", "method": {"name": "r²SCAN", "program": "dft", "known_error": "On compounds other than oxides and halides in our tests, it missed measured formation enthalpies by 0.06 eV per atom and volumes by 1.6% on average. Its competing phases and elements may have used any of our builds. Put on one zero, their energies agreed within 0.13 meV per atom in nine of ten, but about one magnetic run in fifty ended in another state."}, "notes": ["A learned potential took the relaxation's first steps, and DFT finished it. No distortion of lower symmetry was looked for, except any that an order of spins or orbitals brings, so the crystal may be unstable against one.", "The hull is built from a list of measured and predicted phases of these elements, in the same method. Most of those were relaxed by a learned potential and then loosely by DFT, which in a few left the potential's cell as it was.", "In our tests the cohesive energies of 22 transition metals missed by 0.4 eV per atom on average, and a compound carries its elements' errors in proportion.", "The states at the Fermi level are averaged over about 0.1 eV.", "The formation energy is relative to ω-Ti (lower in r²SCAN than its usual form), fcc Rh and N₂ molecules.", "Our list of phases has no other structure of this formula, so none was compared."], "structure": {"cell": {"a": 2.94, "c": 19.718}, "sites": [["Ti", "6c", 0, 0, 0.2274], ["Rh", "3a", 0, 0, 0], ["N", "3b", 0, 0, 0.5]], "relaxed_in": "r²SCAN", "before_relaxation": {"source": "a calculated one from the Alexandria database", "space_group": "R-3m", "cell": {"a": 2.956, "c": 19.897}, "sites": [["Ti", "6c", 0, 0, 0.2269], ["Rh", "3a", 0, 0, 0], ["N", "3b", 0, 0, 0.5]]}}, "values": {"formation_energy_eV_per_atom": -1.295, "energy_above_hull_meV_per_atom": 104, "cohesive_energy_eV_per_atom": 6.19, "band_gap_eV": 0.0, "states_at_fermi_level_per_eV_per_atom": 0.86, "unenhanced_sommerfeld_coefficient_mJ_per_K2_per_mol_of_atoms": 2.02, "density_g_per_cm3": 7.18, "volume_Å3_per_atom": 12.3, "magnetic_order": "none", "dimensions_of_bonding": 3, "is_polar": false, "nearest_neighbours_Å": {"Ti–N": 2.08, "Ti–Rh": 2.69}, "neighbours": {"Ti": "3 N at 2.08 Å, 3 Rh at 2.69 Å and 9 Ti at 2.94 Å", "Rh": "6 Ti at 2.69 Å and 6 Rh at 2.94 Å [cuboctahedron]", "N": "6 Ti at 2.08 Å [NTi₆ octahedron]"}, "lowest_mixture_of_other_formulas": [{"formula": "Ti6N5", "space_group": "C2/m", "share_of_atoms": 0.55, "formation_energy_eV_per_atom": -1.854, "structure_is_from": "Alexandria"}, {"formula": "Ti9Rh11", "space_group": "I4/m", "share_of_atoms": 0.333, "formation_energy_eV_per_atom": -0.842, "structure_is_from": "our own calculations"}, {"formula": "Ti3Rh4", "space_group": "P-1", "share_of_atoms": 0.117, "formation_energy_eV_per_atom": -0.841, "structure_is_from": "our own calculations"}], "energy_above_that_mixture_meV_per_atom": 104}, "notes_on_the_results": {"notes": ["Through its 3 N, Ti shares edges with 3 Ti, and corners with 9 Ti (Ti–N–Ti 90 to 180°). That count leaves out Rh.", "No lower state came from starting with parallel or opposed spins. The first, coarse run had moments, which died in the relaxation."]}, "run_times": {"relaxation_and_ground_state": ["The learned potential PET-MAD, first guess at the structure, which DFT may not use (4 atoms): 10 s on 4 vCPUs (AMD EPYC).", "r²SCAN single point, 10 runs: from 5 s (4 atoms, 722 k-points, light settings) to 12 s (8 atoms, 361 k-points, spin-polarised, light settings) on 4 vCPUs (AMD EPYC), summing to 79 s.", "r²SCAN single point, 4 runs (8 atoms, 392 k-points, spin-polarised, light settings): 7 s each on 16 vCPUs (AMD EPYC), summing to 28 s.", "r²SCAN relaxation, 2 runs (4 atoms, 800 k-points, spin-polarised, 5 steps): 18 to 20 s each on 4 vCPUs (AMD EPYC).", "r²SCAN relaxation (4 atoms, 5,488 k-points, 5 steps): 12 s on 16 vCPUs (AMD EPYC).", "r²SCAN single point with band energies (4 atoms, 968 k-points, bands at 522 k-points): 15 s on 4 vCPUs (AMD EPYC).", "Together these used 20 vCPU-minutes."]}}